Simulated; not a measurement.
{"formula": "Tl2HoErSe4", "space_group": "P2/m", "property": "effective masses", "method": {"name": "r²SCAN+rVV10 without spin–orbit coupling or phonons, as the bare bands' conductivity masses, averaged over each edge's carriers at 300 K", "program": "Our DFT code and BoltzTraP2 26.3.1", "known_error": "We have no test with 4f electrons in the core, and in our tests against HSE06 with spin–orbit coupling, r²SCAN's mean masses were 8% off for the electrons of 12 semiconductors and 13% off for the holes of nine, which were mostly too light."}, "notes": ["A carrier's mass is the harmonic mean over directions.", "The distance to the next band is the least at one k-point, among the states within 0.1 eV of the edge.", "Spin–orbit coupling on its heavy atoms can change the masses markedly.", "Real 4f levels, which are left out, can lie within the gap, and then take the place of a band edge.", "Coordinates of k are in the reciprocal axes of the conventional cell.", "The remaining notes are on the crystal's structure and ground state.", "Ho and Er are calculated as trivalent, with their 4f electrons held in the core, so those moments and levels are left out. Their PAW files are pslibrary's, regenerated with an added f projector that was set by agreement with VASP.", "The gap in r²SCAN+rVV10 is typically 20 to 30% too narrow, by our tests.", "With spin–orbit coupling a gap in r²SCAN+rVV10 is usually too narrow, so it needn't be nearer the real one than the gap without.", "The ground state's values with spin–orbit coupling are our DFT code's without it, plus the changes that VASP finds in r²SCAN, since our DFT code can't add it with our PAW files that hold 4f electrons in the core."], "caution": "The crystal's structure or ground state is in some doubt; see the notes after the results.", "structure": {"cell": {"a": 7.101, "b": 4.1, "c": 8.055, "beta": 107.09}, "sites": [["Tl", "1a", 0, 0, 0], ["Tl", "1e", 0.5, 0.5, 0], ["Ho", "1f", 0, 0.5, 0.5], ["Er", "1g", 0.5, 0, 0.5], ["Se", "2m", 0.2358, 0, 0.7045], ["Se", "2n", 0.2663, 0.5, 0.296]], "relaxed_in": "r²SCAN+rVV10", "starting_structure": "a calculated one from the Alexandria database"}, "values": {"electron_mass_mₑ": 0.87, "electron_masses_by_direction_mₑ": {"along b": 0.83, "at 5° from [10−1]": 0.84, "at 12° from [101]": 0.95}, "electron_density_of_states_mass_mₑ": 2.4, "effective_density_of_conduction_states_at_300_K_per_cm3": 9.3e+19, "conduction_bottom_at": "near k = (0.44, 0.44, −0.51)", "distance_to_the_next_conduction_band_eV": 0.0, "hole_mass_mₑ": 0.28, "hole_masses_by_direction_mₑ": {"normal to the ab plane": 0.16, "along a": 0.46, "along b": 0.46}, "hole_density_of_states_mass_mₑ": 0.31, "effective_density_of_valence_states_at_300_K_per_cm3": 4.3e+18, "valence_top_at": "zone-boundary point k = (0, 0, 0.5)", "distance_to_the_next_valence_band_eV": 1.0}, "ground_state": {"method": "r²SCAN+rVV10", "program": "our DFT code", "energy_above_hull_meV_per_atom": 0, "magnetic_order_without_4f_moments": "none"}, "notes_on_the_results": {"notes": ["The remaining notes are on the crystal's structure and ground state.", "The ground state's band edges weren't searched for again with spin–orbit coupling, so its gap with that may be too wide."]}, "run_times": {"this_property": ["Our DFT code, r²SCAN+rVV10 single point with band energies, 5 runs (8 atoms, 48 k-points): from 8 s (bands at 72 k-points) to 49 s (bands at 320 k-points) on 16 vCPUs (Intel Xeon), summing to 1.8 min.", "Our DFT code, r²SCAN+rVV10 single point with band energies, 2 runs (8 atoms, 48 k-points): 15 s (bands at 1 k-point) and 33 s (bands at 61 k-points) on 4 vCPUs (Intel Xeon).", "BoltzTraP2, band interpolation and Boltzmann transport (8 atoms, 5 bands, 627 irreducible k-points): 33 s on 4 vCPUs (AMD EPYC).", "Together these used 33 vCPU-minutes."]}}